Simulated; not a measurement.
{"formula": "HoMn12", "space_group": "I-4m2", "property": "electric field gradients and quadrupole couplings", "method": {"name": "r²SCAN", "program": "our DFT code", "known_error": "In our tests on 74 crystals, none a known magnet or with a U, 83 quadrupole couplings lay typically 10% from the measured ones, but small ones can be far off, and in four salts with nearly degenerate d orbitals Fe's Mössbauer splittings were mostly 1.6 to 3 times too large."}, "notes": ["The gradients are for atoms at rest. Vzz is the tensor's principal value of largest size. A coupling is the size of eQVzz/h, for the isotope's tabulated quadrupole moment Q (Stone, IAEA, INDC(NDS)-0833, 2021). A site's number counts its element's sites in the structure's order.", "The gradients are those of the magnetic state, whose order, uneven filling of the orbitals or slight distortion can give a site a gradient or an asymmetry that the structure's symmetry forbids. Where it makes a site's atoms differ, the largest is given. An NQR line leaves out the hyperfine field of that order, which would split it.", "In our tests on five metals of lanthanides with 4f in the core, each relaxed in both codes, our DFT code's and VASP's gradients at atoms other than the lanthanide and Pt differed by up to a quarter, and small ones and their asymmetries by more.", "Any hyperfine field from the 4f moments of Ho is left out.", "The remaining notes are on the crystal's structure and ground state.", "Ho is calculated as trivalent, with its 4f electrons held in the core, so their moment and levels are left out. Its PAW file is pslibrary's, regenerated with an added f projector that was set by agreement with VASP.", "r²SCAN can give a metal moments that are too large, or that the real one lacks, and can choose the wrong order.", "r²SCAN's large moments on Mn made several metals' volumes over 5% too large in our tests."], "caution": "The crystal's structure or ground state is in some doubt; see the notes after the results.", "values": {"sites": {"Ho": {"Vzz_1e21_V_per_m2": null}, "Mn1": {"Vzz_1e21_V_per_m2": -2.51, "asymmetry": 0.44, "Vzz_axis": "at 44° to its shortest bond (to Mn)", "isotope": "55Mn", "quadrupole_coupling_size_MHz": 20.1, "highest_NQR_line_MHz": 5.81}, "Mn2": {"Vzz_1e21_V_per_m2": -3.3, "asymmetry": 0.44, "Vzz_axis": "at right angles to c", "isotope": "55Mn", "quadrupole_coupling_size_MHz": 26.4, "highest_NQR_line_MHz": 7.63}, "Mn3": {"Vzz_1e21_V_per_m2": 3.05, "asymmetry": 0.45, "Vzz_axis": "at 44° to its shortest bond (to Mn)", "isotope": "55Mn", "quadrupole_coupling_size_MHz": 24.3, "highest_NQR_line_MHz": 7.04}}}, "structure": {"cell": {"a": 9.043, "c": 5.031}, "sites": [["Ho", "2a", 0, 0, 0], ["Mn", "8h", 0.2463, 0.7463, 0.25], ["Mn", "8i", 0.2235, 0, 0.5275], ["Mn", "8i", 0.3516, 0, 0.036]], "relaxed_in": "r²SCAN", "starting_structure": "a calculated one from the Materials Project"}, "ground_state": {"method": "r²SCAN", "program": "our DFT code", "energy_above_hull_meV_per_atom": 14, "magnetic_order_without_4f_moments": "antiferromagnetic", "kind_of_order_is_decided_in_this_method": false}, "notes_on_the_results": {"notes": ["In 10²¹ V/m², Vzz comes out as +4.8 (asymmetry 0.00) at Ho. That isn't given as a value, since the 4f electrons are frozen as a round shell, which leaves out their own gradient.", "By Löwdin's projections, Mn1's d orbitals hold 5.66 electrons, and dxy + dx²−y² − (dxz + dyz)/2 − dz² is −0.04, with z along the axis of Vzz; Mn2's d orbitals hold 5.56 electrons, and dxy + dx²−y² − (dxz + dyz)/2 − dz² is −0.10, with z along the axis of Vzz; Mn3's d orbitals hold 5.59 electrons, and dxy + dx²−y² − (dxz + dyz)/2 − dz² is +0.02, with z along the axis of Vzz. These counts move charge from anions to cations, so they compare only between sites with like neighbours, and to about 0.03 electron. A positive imbalance makes Vzz more positive, but uneven p orbitals, which aren't counted, often outweigh it.", "The remaining notes are on the crystal's structure and ground state.", "The crystal's relaxation began in space group I4/mmm with 13 atoms in the primitive cell, and didn't keep that symmetry.", "The magnetic order is undecided, since the runs disagree on how the lowest states rank.", "Against the structure on which the magnetic orders were first compared, the lowest one's relaxation strains the crystal by up to 1.9% and shifts atoms by up to 0.18 Å."]}, "run_times": {"this_property": ["Our DFT code, r²SCAN single point with electric field gradients, 2 runs (26 atoms, spin-polarised): 48 s (128 k-points) and 75 s (250 k-points) on 16 vCPUs.", "Our DFT code, r²SCAN single point (26 atoms, 250 k-points, spin-polarised): 1.8 min on 16 vCPUs (AMD EPYC).", "Together these used 61 vCPU-minutes."]}}